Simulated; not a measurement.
{"formula": "In2Te3", "space_group": "Imm2", "property": "the band gap in LAK, TASK, mTASK or HLE17, semilocal stand-ins for a hybrid", "method": {"name": "a meta-GGA made for gaps, starting from the crystal as relaxed in r²SCAN+rVV10", "program": "VASP 6.6.1", "settings": {"functional": "LAK"}, "run_in": "LAK", "in_general": "Each meta-GGA is self-consistent on the ground state's structure and magnetic order, without spin–orbit coupling. In our tests against measured gaps, mean errors for s–p semiconductors and wide-gap insulators were: TASK +0.1 and −0.5 eV, mTASK +0.4 and +0.5, LAK −0.2 and −2.4, HLE17 −0.3 and −1.7, and r²SCAN −0.6 and −2.5. All were low for oxides with empty d shells, and TASK averaged −0.7 in oxides and fluorides. VASP gives the levels, and our own scripts find the band edges. Any check in GPAW calls Libxc through a wrapper of our own for LAK and HLE17, and makes some of its PAW files afresh.", "caveats": ["The real crystal is zinc blende with a third of its In sites empty, at random or in a large superstructure. This is a small ordered model of it, in Imm2."]}, "structure": {"cell": {"a": 4.377, "b": 13.18, "c": 6.246}, "sites": [["In", "4d", 0, 0.16, 0], ["Te", "2a", 0, 0, 0.2784], ["Te", "4d", 0, 0.3502, 0.2086]], "relaxed_in": "r²SCAN+rVV10", "starting_structure": "a calculated one from the Materials Project"}, "values": {"band_gap_in_LAK_in_eV": 0.81, "excess_of_the_least_direct_gap_over_the_band_gap_in_LAK_in_eV": 0.05}, "notes_on_the_results": {"notes": ["Band gap in LAK, by VASP, on the structure that r²SCAN+rVV10 gave: 0.81 eV, indirect, from the zone-boundary point k = (0, 1, 0) to Γ. The least direct gap is 0.86 eV, at Γ. Here k is in the reciprocal axes of the conventional cell.", "Band gap in r²SCAN+rVV10 itself, by our DFT code in the ground state: 0.56 eV, indirect, from the zone-boundary point k = (0, 1, 0) to Γ."]}, "run_times": {"this_calculation": ["VASP, LAK ground state and band-edge search (5 atoms, 120 k-points): 2.8 min on 16 vCPUs (AMD EPYC)."]}}